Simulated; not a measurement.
{"material": "amorphous HfTiO₄ on 4H-SiC", "family": "amorphous insulators on GaN and silicon carbide", "design": {"channel": "4H-SiC", "host": "Hf", "guest": "Ti", "share": 0.5, "nitrogen": 0}, "what": "band alignment of amorphous HfTiO₄ on 4H-SiC(0001)", "method": "The line-up is the mean of 10 stacks in r²SCAN, and the insulator's edges are the median of 6 vibrating cells in dielectric-dependent PBE0. All were quenched with the learned potential PET-MAD. The channel's edges are HSE06's, with spin–orbit coupling. The code is our DFT code, but for the channel's lattice and spin–orbit shift and the permittivity, which are VASP's. The interfaces are abrupt, with no interlayer. A stack has a gap if r²SCAN gives it over 0.3 eV at its one k-point. The others are averaged in, and the barriers are unsound if they are the majority. The optical permittivity is from r²SCAN in VASP.", "check_against_measurements": {"summary": "Barriers for holes were compared with 18 photoemission values from three groups, mostly of simple oxides on GaN. A change of insulator within one group's values was 0.63 eV off, against 1.03 eV for predicting no change, but among the metal oxides alone it was hardly better than predicting no change. Barriers for electrons failed the same check (1.6 eV off, no better than no change), and oxynitrides, the interface's own dipole and the other properties are unchecked.", "properties": {"barrier for holes": {"bar": "missed, with an error in a change of 0.63 eV, where 0.5 was allowed and predicting no change gives 1.03", "least_change_taken_as_resolved": "0.65 eV"}}, "failed": {"barrier for electrons": "an error in a change of 1.63 eV, against a bar of 0.50 and 1.60 for predicting no change"}}, "known_limit": "Against 12 measured cases on GaN and SiC, ten of this method's conduction edges were within about 0.8 eV, as often high as low. MgO's was about 3 eV too low, and that of an oxide of Al and Ti 1.5 eV too high. So a change in the barrier for electrons between insulators was no better than predicting none.", "caveats": ["By our own rule, a cell is partly crystallised if its cations' strongest Bragg peak is over half a perfect crystal's. Glassy ones have 0.15 to 0.4 of it, and some lie between.", "The hybrid's gaps of these glasses can miss those of real films by about 2 eV either way. Silica's is 9.9 eV against a measured 8.9 (Afanas'ev and Stesmans, 2000), and MgO's barriers on GaN are 2.3 eV for holes and 0.1 for electrons, against a measured 1.2 and 2.8 (Supardan and colleagues, 2019)."], "against_photoemission": "This very pair wasn't compared. In the check's Al₂Hf₂O₇ on 4H-SiC, the insulator's conduction edge over the channel's valence edge is 0.24 eV below one group's measured value, and the barrier for holes is 1.01 eV above one group's measured value. In the check's HfO₂ on 4H-SiC, the insulator's conduction edge over the channel's valence edge is 0.23 eV above one group's measured value, and the barrier for holes is 0.57 eV above one group's measured value. This design may miss by another amount.", "percent_of_stacks_with_a_gap": 100.0, "channel_gap_ev": 3.137, "values": {"electron_barrier_ev": -0.003, "hole_barrier_ev": 1.997, "insulator_gap_ev": 5.131, "density_g_cm3": 6.182, "optical_permittivity": 4.397}, "standard_errors_of_sampling": {"electron_barrier_ev": 0.062, "hole_barrier_ev": 0.058, "insulator_gap_ev": 0.024, "density_g_cm3": 0.017, "optical_permittivity": 0.025}, "partly_crystallised_but_counted_with_the_rest": {"stacks": "0 of 10", "cells_of_the_glass": "0 of 6"}, "definitions": "The barrier for holes is the channel's valence edge less the insulator's, and that for electrons is the insulator's conduction edge less the channel's. By our own rule, the glass's valence edge passes over one filled level for every 20 anions, which in oxides usually puts it 0.2 to 0.7 eV under the highest, and with nitrogen can put it further. Its conduction edge passes over up to as many empty levels that are spread over fewer than ten atoms.", "run_times": ["r²SCAN and HSE06 on the channel's crystal in our DFT code (8 atoms): 8 s on 16 vCPUs (Intel Xeon).", "melt, quench and vibrations of the glass with PET-MAD, 6 runs (102 atoms): 2,140 to 2,190 s each on 4 vCPUs (AMD EPYC).", "r²SCAN relaxation of the glass in our DFT code, 6 runs (102 atoms): 198 to 529 s each on 16 vCPUs (AMD EPYC, Intel Xeon).", "levels of the glass in our DFT code, once with HSE06 and twice with dielectric-dependent PBE0, 6 runs (102 atoms): 435 to 1,007 s each on 16 vCPUs (AMD EPYC, Intel Xeon).", "melt and quench of the insulator on the channel with PET-MAD, 10 runs (276 atoms): 799 to 1,924 s each on 16 vCPUs (AMD EPYC, Intel Xeon).", "r²SCAN relaxation of the stack in our DFT code, 10 runs (372 atoms): 193 to 363 s each on 16 vCPUs (AMD EPYC, Intel Xeon)."]}